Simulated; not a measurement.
{"film": "amorphous SiO₂ of low density", "guest": "Li", "method": "Plane-wave PAW DFT in our DFT code, at Γ, in fixed periodic cells with one added atom of the guest. Many starts were proposed by a learned potential, and r²SCAN found every structure here, with a cutoff of 330 eV, coarse grids and a held total spin. Energies are single points at those structures, with a free spin and the program's search for lower electronic states, in r²SCAN, r²SCAN+rVV10 and PBEsol at 570 eV, and in HSE06 and DD-PBE0 at 510 eV. (The cutoffs are smooth, and the program's warnings quote their upper ends, 10% higher.) Another method may prefer another site, spin or path than r²SCAN's. DD-PBE0 is PBE0 with 1/ε∞ of exact exchange, here 0.51. A full shell with a wide gap was tested for a magnetic state only in r²SCAN. There is no spin–orbit coupling, and no thermal or zero-point term. A cell's highest filled and lowest empty Kohn–Sham levels are given where they lie at the guest, shifted for its images, which can put them outside the gap.", "cells": "The film is modelled by 5 periodic cells, with no surface, which were chosen from 12 for a low energy and a wide gap. Each was built from chosen groups, with no dangling bond, by Wooten, Winer and Weaire's bond switching on our own rough springs, at a chosen 1.8 g/cm³, so its chemistry is assumed, and a deposited film has more defects. The learned potential PET-MAD-S 1.6 then relaxed each, with or without a brief anneal, and kept whichever of 60 or more local disturbances lowered it, and r²SCAN+rVV10 relaxed it to zero stress. This record uses 2 of them.", "check_against_measurements": "We found no measured energy of solution or charge level to check these against. Ten ions' bonds in silica, two silicate glasses and As₂Se₃ were a mean of 3.7% from those in X-ray absorption, and mostly too long, which missed our mark of 3%. The measured ions have compensating charges nearby, which these lack, and six are in a glass of another composition.", "known_errors": "Cells scatter by a median 0.14 eV, and in 10 trials another seed's first search moved the stablest energy by a mean of 0.15 eV (each about 6% of a typical one), and at worst by 0.65 eV. In cells four times as large, 9 energies at charge +1 moved by a mean of 0.02 eV (about 1%), 16 at +2 by 0.10 eV (2%), and 10 at higher charges by 0.25 eV (5%), and at worst by 0.53 eV. About a tenth of charged sites have a potential that is centred away from the guest, and can be further off. VASP's r²SCAN, at the same structures, differed from 21 energies of solution by a mean of 0.04 eV (1.5%). A search twice as hard found a site over 0.1 eV lower for 16 of 81 charges, and ended that much higher for 3. Real films have rarer and deeper sites, and other defects, than a few small cells do, and their density may differ.", "film_alone": {"atoms_in_a_cell": {"Si": 36, "O": 72}, "density_g_per_cm3": 1.97, "r²SCAN_permittivity_at_Γ_as_a_median_of_three_cells": {"static": 3.31, "optical": 1.98}, "gap_at_Γ_eV": {"r²SCAN": 6.48, "r²SCAN+rVV10": 6.36, "PBEsol": 5.73, "HSE06": 7.53, "DD-PBE0": 10.99}}, "definitions": "An energy of solution is that of moving one atom from its own crystal (bcc Li, relaxed in each semilocal method on a dense mesh), or from the vacuum, to the lowest site found in a cell. Any electrons go to or from the middle of that method's gap. A real contact sets another Fermi level, and each eV higher adds the charge × 1 eV, so a negative energy needn't mean that the metal dissolves. A charge is the whole cell's, and needn't be the guest's oxidation state. Its images are corrected by Kumagai and Oba's scheme. Charges from 0 to +1 were tried. A learned potential relaxed over 100 starts in a cell, in its voids and its bonds, and at each charge r²SCAN relaxed the lowest few and some others. The guest replaces no atom, so a slow reaction with the film could end lower. A charge has values only if r²SCAN leaves no loose electron, hole or spin in the film in at least half of the cells, though the film's own bonds may take up or give a pair of electrons. A level under 0 or over the gap lies in a band. Two of the film's atoms count as bonded up to 0.33 Å over their covalent radii's sum, unless both are Si, Ge, B or P and they share two or more N, O or C neighbours. A bond is listed as broken or made only if their distance also changes by over 0.5 Å, and a metal's contacts with metals, Si or Ge aren't listed.", "stablest_charge_at_mid-gap": {"r²SCAN": "+1", "r²SCAN+rVV10": "+1", "PBEsol": "+1", "HSE06": "+1", "DD-PBE0": "+1"}, "its_mean_energy_of_solution_eV": {"from_its_crystal": {"r²SCAN": -1.66, "r²SCAN+rVV10": -1.75, "PBEsol": -1.61}, "from_the_free_atom": {"r²SCAN": -3.24, "r²SCAN+rVV10": -3.37, "PBEsol": -3.29, "HSE06": -3.48, "DD-PBE0": -3.94}}, "references'_moments_μB": {"the_free_atom": 1.0}, "methods_agree_on": {"the_sign_from_its_crystal": true, "the_sign_from_the_free_atom": true}, "by_charge": {"+1": {"mean_from_its_crystal_eV": {"r²SCAN": -1.66, "r²SCAN+rVV10": -1.75, "PBEsol": -1.61}, "mean_from_the_free_atom_eV": {"r²SCAN": -3.24, "r²SCAN+rVV10": -3.37, "PBEsol": -3.29, "HSE06": -3.48, "DD-PBE0": -3.94}, "r²SCAN_lowest_sites": {"cell 1": {"from_its_crystal_eV": -1.69, "charge_correction_in_that_eV": 0.44, "film's_bonds_changed": "none", "neighbours_Å": "O 1.96, O 1.98, O 2.00, O 2.06, O 2.43", "guest's_Bader_charge_e": 0.91, "cell's_moment_μB": 0, "atoms_within_3.6_Å_of_the_guest_xyz": "O 1.01 1.42 0.89; O -1.48 -1.31 0.19; O 1.17 -1.25 -1.03; O 0.01 1.51 -1.41; O 1.03 -1.56 1.55; Si 0.67 2.51 -0.30; Si 1.32 -2.37 0.18; Si -1.26 -2.68 -0.74; Si 0.58 -1.58 -2.56; Si -2.23 -1.39 1.68; Si 0.51 1.33 -2.97; O -0.86 -2.27 -2.26; Si 2.07 1.56 2.15; O 0.34 -0.21 -3.35; O -2.66 0.08 2.10; O 0.07 -3.39 -0.09; Si 0.34 -1.68 3.06; O -0.42 3.55 0.20"}, "cell 2": {"from_its_crystal_eV": -1.63, "charge_correction_in_that_eV": 0.45, "film's_bonds_changed": "none", "neighbours_Å": "O 2.04, O 2.05, O 2.07", "guest's_Bader_charge_e": 0.93, "cell's_moment_μB": 0, "atoms_within_3.6_Å_of_the_guest_xyz": "O 1.28 -1.42 -0.70; O 0.71 1.80 0.69; O -1.74 -0.72 -0.88; O -1.79 1.41 1.35; O 2.34 -0.44 1.48; Si -0.62 2.51 1.40; Si 2.69 -1.35 0.16; Si -1.73 -0.78 -2.53; O -0.27 -1.38 -2.86; Si 0.97 -2.16 -2.15; Si -2.78 -1.63 0.02; O -2.88 -0.94 1.45; Si 2.10 2.66 0.35; O 2.87 1.86 -0.82; Si -2.75 0.43 2.26"}}}}, "charges_with_no_value": {"0": "In r²SCAN much of the spin lies in the film, away from the guest, in most or all of the cells."}, "run_times": ["the guest's starting places, by geometry alone, 2 runs: 8 s each on 4 vCPUs (AMD EPYC).", "relaxations with a learned potential, and not DFT, 8 runs (109 atoms): 4 to 37 s each on one shared H100.", "relaxations at each charge, in r²SCAN at the searches' cutoff, in our DFT code, 2 runs (109 atoms): 297 to 1,166 s each on 8 vCPUs (AMD EPYC, Intel Xeon).", "single points in r²SCAN, then r²SCAN+rVV10, then PBEsol, with the search for lower states, in our DFT code, 4 runs (108 to 109 atoms): 61 to 102 s each on 8 vCPUs (AMD EPYC, Intel Xeon).", "single points in HSE06, then DD-PBE0, with the search for lower states, in our DFT code, 2 runs (108 atoms): 13 to 14 s each on one H200.", "single points in HSE06, then DD-PBE0, with the search for lower states, in our DFT code, 2 runs (109 atoms): 140 to 213 s each on 16 vCPUs (AMD EPYC, Intel Xeon 6975P-C).", "relaxations of the film with the guest taken out, in r²SCAN at the searches' cutoff, in our DFT code, 2 runs (108 atoms): 91 s each on 4 vCPUs (Intel Xeon).", "the free atom in r²SCAN, in our DFT code (1 atoms): 29 s on 8 vCPUs (AMD EPYC).", "the free atom in r²SCAN+rVV10, in our DFT code (1 atoms): 35 s on 8 vCPUs (AMD EPYC).", "the free atom in PBEsol, in our DFT code (1 atoms): 17 s on 8 vCPUs (AMD EPYC).", "the free atom in HSE06, in our DFT code (1 atoms): 22 s on 8 vCPUs (AMD EPYC).", "the free atom in DD-PBE0, in our DFT code (1 atoms): 86 s on 8 vCPUs (Intel Xeon).", "the guest's own crystal, relaxed in r²SCAN, in our DFT code (1 atoms): 8 s on 8 vCPUs (AMD EPYC).", "the guest's own crystal, relaxed in r²SCAN+rVV10, in our DFT code (1 atoms): 10 s on 8 vCPUs (AMD EPYC).", "the guest's own crystal, relaxed in PBEsol, in our DFT code (1 atoms): 7 s on 8 vCPUs (AMD EPYC)."]}